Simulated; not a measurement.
{"formula": "La2Co2Ni", "space_group": "C2/m", "property": "altermagnetism and spin splitting", "method": {"name": "r²SCAN", "program": "dft", "known_error": "Its classing of a given order agreed with a second analysis for all 137 antiferromagnets in our tests, so it is as sure as the calculated order and structure."}, "notes": ["These values belong to the calculated collinear order, which may well not be the real one, and another order would have others.", "The remaining notes are on the crystal's structure and ground state.", "r²SCAN puts the magnetic metals Cr, Fe and Co too low in energy beside many of their compounds, so one that has been made can seem unstable, most of all where that element is among its competing phases.", "r²SCAN can give a metal moments that are too large, or that the real one lacks, and can choose the wrong order."], "caution": "The crystal's structure or ground state is in some doubt; see the notes after the results.", "structure": {"cell": {"a": 10.147, "b": 4.727, "c": 9.12, "beta": 116.54}, "sites": [["La", "4i", 0.3069, 0, 0.3987], ["La", "4i", 0.3189, 0, 0.9138], ["Co", "8j", 0.0014, 0.2469, 0.7383], ["Ni", "2a", 0, 0, 0], ["Ni", "2c", 0, 0, 0.5]], "relaxed_in": "r²SCAN", "starting_structure": "a guess, made by putting other elements into a known structure and scaling its cell"}, "values": {"is_altermagnet": false, "largest_spin_moment_within_a_sphere_μB": 1.6}, "ground_state": {"method": "r²SCAN", "program": "dft", "energy_above_hull_meV_per_atom": 68, "magnetic_order": "antiferromagnetic"}, "notes_on_the_results": {"notes": ["In the calculated order, spins are parallel out to 4.33 Å, and opposed in all of the Co–Ni2 pairs at 4.71 Å and in none of the Co–Co pairs at 4.73 Å. An element's sites are numbered as they come in the structure. The real crystal's pattern can be another.", "It isn't an altermagnet, since a translation takes one spin's atoms to the other's, which makes the two spins' bands the same at every k-point. None of the orders that were searched is one.", "The remaining notes are on the crystal's structure and ground state.", "The crystal's relaxation began in space group Immm with 5 atoms in the primitive cell, and didn't keep that symmetry.", "The pattern of the opposed spins is in doubt, since the order that was lowest in rougher runs seems to lack a change of structure by which the ground state gained."]}}